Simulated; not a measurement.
{"formula": "C4HN7O3", "space_group": "P2_1/c", "property": "relaxed structure and formation energy", "method": {"name": "r²SCAN+rVV10", "program": "dft", "known_error": "On molecular and organic crystals with hydrogen in our tests, none with a Hubbard U, it put 14 formation energies 0.1 eV per atom below their measured enthalpies, and made volumes 5% too small, on average. Its competing phases and elements may have used any of our builds. Put on one zero, their energies agreed within 0.13 meV per atom in nine of ten, but about one magnetic run in fifty ended in another state."}, "notes": ["The hull is built from a list of measured and predicted phases of these elements, in the same method. Most of those were relaxed by a learned potential and then loosely by DFT, which in a few left the potential's cell as it was.", "The cohesive energy is relative to free atoms, and not to free molecules.", "An organic compound can lie far above the hull and still keep, since its bonds change only over high barriers.", "The groups are judged by their atoms' distances, and leave out bonds to metals.", "A label such as C1 counts that element's sites, in the structure's order.", "The formation energy is relative to graphite, H₂ molecules, O₂ molecules and N₂ molecules.", "Our list of phases has no other structure of this formula, so none was compared.", "In a crystal of molecules, the gap in r²SCAN+rVV10 was typically 35 to 45% narrower than by G₀W₀ in our tests."], "values": {"formation_energy_eV_per_atom": 0.289, "energy_above_hull_meV_per_atom": 774, "cohesive_energy_eV_per_atom": 4.73, "band_gap_eV": 2.38, "gap_is_direct": false, "least_direct_gap_eV": 2.52, "density_g_per_cm3": 1.8, "volume_Å3_per_atom": 11.98, "magnetic_order": "none", "covalent_groups_of_non_metals_per_formula_unit": {"C4HN7O3": 1}, "dimensions_of_bonding": 0, "is_polar": false, "nearest_neighbours_Å": {"H–O": 0.99, "N–N": 1.13, "C–N": 1.15, "O–N": 1.2}, "neighbours": {"C1": "2 N at 1.29 and 1.39 Å and 1 C at 1.45 Å", "C2 and C3": "1 N at 1.31 to 1.34 Å and 2 C at 1.40 to 1.45 Å", "C4": "1 N at 1.15 Å and 1 C at 1.40 Å (N–C–C 178°)", "H": "1 O at 0.99 Å, facing 1 N at 1.76 Å (O–H···N 176°)", "O1": "1 H at 0.99 Å and 1 N at 1.36 Å", "O2": "2 N at 1.36 and 1.45 Å (108° apart)", "O3": "1 N at 1.20 Å", "N1 and N2": "1 C at 1.29 to 1.31 Å and 1 O at 1.36 Å (C–N–O 108 to 112°)", "N3": "1 N at 1.24 Å and 1 C at 1.39 Å (N–N–C 121°)", "N4": "1 C at 1.15 Å", "N5": "2 N at 1.13 and 1.24 Å (168° apart)", "N6": "2 O at 1.20 and 1.45 Å and 1 C at 1.34 Å", "N7": "1 N at 1.13 Å"}, "lowest_mixture_of_other_formulas": [{"formula": "N2", "space_group": "P4_2/mnm", "share_of_atoms": 0.4, "formation_energy_eV_per_atom": -0.047, "structure_is_from": "the Materials Project"}, {"formula": "C3H3O3N3", "space_group": "C2/c", "share_of_atoms": 0.267, "formation_energy_eV_per_atom": -0.711, "structure_is_from": "the Materials Project"}, {"formula": "CO2", "space_group": "Pa-3", "share_of_atoms": 0.2, "formation_energy_eV_per_atom": -1.384, "structure_is_from": "the Materials Project"}, {"formula": "C", "share_of_atoms": 0.133}], "energy_above_that_mixture_meV_per_atom": 774}, "measured": ["The calculation began from the structure of COD 7061655 (doi:10.1039/D2NJ02908A).", "Measured: volume 12.90 Å³/atom (298 K, diffraction)."], "structure": {"cell": {"a": 9.317, "b": 5.114, "c": 16.925, "beta": 117}, "sites": [["C", "4e", 0.077, 0.0808, 0.1465], ["C", "4e", 0.0806, 0.586, 0.3563], ["C", "4e", 0.2105, 0.0867, 0.9051], ["C", "4e", 0.2255, 0.1995, 0.4597], ["H", "4e", 0.2509, 0.7489, 0.5708], ["O", "4e", 0.2485, 0.5975, 0.6063], ["O", "4e", 0.2779, 0.712, 0.3321], ["O", "4e", 0.469, 0.0923, 0.9128], ["N", "4e", 0.0982, 0.8975, 0.1005], ["N", "4e", 0.1226, 0.7593, 0.314], ["N", "4e", 0.1821, 0.272, 0.1999], ["N", "4e", 0.2421, 0.0197, 0.5042], ["N", "4e", 0.3113, 0.1843, 0.6977], ["N", "4e", 0.3344, 0.0137, 0.8902], ["N", "4e", 0.4307, 0.1095, 0.7055]], "relaxed_in": "r²SCAN+rVV10", "before_relaxation": {"source": "a measured one from the Crystallography Open Database", "space_group": "P2_1/c", "cell": {"a": 9.358, "b": 5.394, "c": 17.421, "beta": 118.37}, "sites": [["C", "4e", 0.0769, 0.0609, 0.1455], ["C", "4e", 0.0797, 0.552, 0.3582], ["C", "4e", 0.206, 0.1159, 0.905], ["C", "4e", 0.2192, 0.1766, 0.4577], ["H", "4e", 0.259, 0.71, 0.575], ["O", "4e", 0.251, 0.5936, 0.6058], ["O", "4e", 0.2793, 0.6597, 0.3363], ["O", "4e", 0.4624, 0.1333, 0.9151], ["N", "4e", 0.0998, 0.8911, 0.1009], ["N", "4e", 0.1235, 0.7181, 0.3172], ["N", "4e", 0.1772, 0.2473, 0.1976], ["N", "4e", 0.2334, 0.0079, 0.5006], ["N", "4e", 0.3053, 0.2048, 0.696], ["N", "4e", 0.3297, 0.0533, 0.8918], ["N", "4e", 0.4248, 0.1314, 0.7039]]}}, "notes_on_the_results": {"notes": ["DFT reaches this structure both by itself and after a learned potential has taken the relaxation's first steps. No distortion of lower symmetry was looked for, except any that an order of spins or orbitals brings, so the crystal may be unstable against one.", "Its volume ends 7% smaller than in the measured structure from which it began. The calculation leaves out thermal and zero-point expansion.", "The strongest bonds, judged by their lengths, form separate C₄HO₃N₇ groups, and the shortest contact between those is H–N at 1.76 Å. Between atoms other than H it is O–N at 2.75 Å.", "The relaxed crystal is itself among the listed phases, and the Materials Project or the COD lists a sample in its space group.", "No moments survive from a start with parallel spins.", "The band gap is indirect, from a point near k = (0, 0.4, 0) to Γ. The least direct gap lies at a point near k = (0, 0.23, 0). Here k is in the reciprocal axes of the conventional cell."]}, "run_times": {"relaxation_and_ground_state": ["The learned potential PET-MAD, first guess at the structure, which DFT may not use (60 atoms): 36 s on 4 vCPUs (AMD EPYC).", "r²SCAN+rVV10 single point, 2 runs (60 atoms, 12 k-points, spin-polarised): 18 to 22 s each on 16 vCPUs (Intel Xeon).", "r²SCAN+rVV10 relaxation, 4 runs (60 atoms): from 27 s (60 k-points, 2 steps) to 34 s (12 k-points, 15 steps) on 16 vCPUs, summing to 1.9 min.", "r²SCAN+rVV10 single point with band energies, 2 runs (60 atoms, 16 k-points): 23 s (bands at 43 k-points) and 37 s (bands at 31 k-points) on 16 vCPUs (Intel Xeon).", "Together these used 60 vCPU-minutes."]}}